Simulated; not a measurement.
{"material": "amorphous Al₉₀Y₁₀", "nominal_atomic_percent": {"Al": 90.0, "Y": 10.0}, "how_its_cells_were_made": "The learned potential PET-MAD-S 1.6 cooled 6 melts of about 100 atoms (starting temperature 1500 to 1600 K) at 16 to 17 K/ps, with its pressure corrected to DFT's, to 45% of their starting temperature, and then to 300 K in a few ps. VASP, in r²SCAN at one k-point, without spin, then relaxed each glass's atoms and volume at 0 K. So fast a quench leaves more disorder than a real glass has, and the composition may really crystallise or unmix.", "cell": "Number 6 of 6. One cell's values scatter about the glass's.", "atoms_in_the_cell": {"Al": 90, "Y": 10}, "structure": {"method": "A learned potential's quench, relaxed in r²SCAN by VASP.", "cubic_cell_side_angstrom": 12.21, "positions_angstrom": {"Al": [[9.26, 8.46, 1.93], [2.03, 5.15, 3.53], [4.81, 7.42, 7.89], [3.97, 3.87, 5.14], [5.26, 2.73, 12.05], [1.05, 2.72, 3.22], [8.81, 5.26, 4.51], [2.36, 9.1, 5.35], [3.1, 6.16, 1.09], [4.15, 10.28, 0.25], [1.23, 3.91, 9.71], [1.04, 7.53, 2.91], [10.14, 7.63, 8.86], [4.62, 5.99, 3.35], [5.84, 2.6, 9.35], [4.7, 1.46, 4.04], [7.94, 6.6, 0.3], [10.48, 1.25, 7.97], [5.16, 0.14, 10.7], [1.04, 1.53, 8.43], [4.78, 11.13, 3.18], [2.7, 7.86, 9.88], [7.52, 10.82, 10.69], [5.06, 8.34, 1.98], [0.19, 6.28, 8.67], [11.57, 4.91, 3.9], [1.09, 8.84, 7.9], [3.17, 1.92, 10.42], [7.15, 6.63, 2.82], [8.21, 3.8, 0.66], [10.75, 7.44, 3.84], [8.95, 2.75, 9.72], [6.26, 11.8, 1.0], [11.53, 7.41, 0.83], [10.61, 11.79, 3.79], [11.99, 4.08, 1.15], [2.25, 3.51, 0.3], [4.78, 7.69, 11.66], [7.21, 2.94, 4.6], [7.52, 7.18, 6.87], [12.0, 1.34, 5.58], [11.71, 10.9, 11.65], [10.31, 8.64, 6.34], [6.19, 5.38, 5.41], [11.05, 3.81, 8.44], [2.7, 1.52, 6.06], [10.29, 3.42, 5.86], [7.22, 9.94, 2.95], [8.73, 5.35, 8.46], [2.79, 9.43, 2.7], [8.36, 8.19, 4.6], [0.64, 1.44, 11.25], [3.8, 0.86, 1.36], [5.51, 2.11, 6.57], [7.89, 3.17, 7.23], [11.85, 9.98, 2.06], [7.54, 1.28, 11.49], [5.05, 9.79, 9.85], [10.77, 11.23, 6.43], [5.45, 11.62, 5.89], [0.03, 8.4, 10.46], [2.67, 5.87, 8.04], [11.94, 0.75, 1.6], [6.45, 9.62, 7.58], [9.75, 0.05, 10.3], [4.12, 0.37, 8.2], [0.64, 7.13, 5.8], [7.48, 0.26, 3.66], [1.78, 11.38, 0.88], [9.07, 10.0, 8.44], [3.97, 3.5, 2.38], [7.0, 9.15, 0.36], [6.06, 5.06, 8.06], [8.12, 10.68, 5.68], [5.67, 5.22, 0.89], [3.26, 6.49, 5.61], [6.71, 2.15, 1.99], [10.33, 2.1, 12.09], [3.71, 9.93, 7.49], [10.59, 5.95, 6.52], [9.08, 1.05, 5.65], [9.69, 8.85, 11.35], [1.85, 8.63, 0.27], [9.8, 5.61, 1.97], [12.13, 9.64, 4.69], [3.45, 3.21, 8.0], [7.13, 4.72, 10.66], [11.62, 10.8, 8.92], [1.16, 5.97, 11.42], [1.43, 11.46, 6.97]], "Y": [[9.76, 2.5, 2.92], [7.26, 7.66, 9.81], [7.39, 0.31, 8.23], [4.13, 5.04, 10.43], [1.04, 4.14, 6.33], [2.24, 10.98, 10.09], [5.27, 8.62, 4.95], [1.78, 12.0, 3.85], [10.3, 5.39, 11.04], [9.21, 11.48, 1.09]]}}, "density": {"method": "The volume that VASP's r²SCAN gave after the learned potential's quench.", "known_error": "Against 31 measured amorphous metals it was 3% high on average, and its root-mean-square error in a change was 9%.", "g_per_cm3": 3.03}, "resistivity": {"method": "Calculated by the Kubo–Greenwood formula, in r²SCAN without spin, by our plane-wave PAW DFT code, at 500 eV on a shifted 3×3×3 mesh. The formula's delta function is broadened to a half-width of 0.1 eV at 1/e of its height. The conductivity is averaged over the axes. The structure is VASP's relaxed one, with no thermal motion, so the temperature enters only by the Fermi function. Spin–orbit coupling, localisation beyond the cell, and a real sample's impurities, voids and surfaces are left out.", "known_error": "It narrowly missed our bar on 93 measured amorphous metals with under 40% of Mn, Fe and Co. It was about 10% low on average, and the root-mean-square error of the logarithm was 26% (32% among films), against 53% for one constant. By a split made afterwards, the 71 that are based on transition metals give 21% against 28%, with 83% of clearly different pairs in the right order, where our bar is 85%. All ten that measure over 300 µΩ cm came out at 0.4 to 0.7 of that. Only one of the 93 held nitrogen, and none was a boride or phosphide of an early transition metal.", "cautions": ["Some of these results are doubtful; see the notes after them."], "at_300_k_microohm_cm": 57.6, "at_other_broadenings_microohm_cm": {"0.05 eV": 63.3, "0.2 eV": 60.3, "0.4 eV": 60.3}, "notes_on_the_results": {"cautions": ["Among the 16 checked alloys that were calculated at under 100 µΩ cm, one constant did nearly as well as this method (27% against 24%), and so good a conductor can need a larger cell."]}}, "density_of_states": {"method": "Our sums over the same levels, in r²SCAN without spin, by our plane-wave PAW DFT code, each broadened by exp(−x²/s²) with s = 0.15 eV, and counting both spins.", "known_error": "It wasn't checked against measurements. A measured Sommerfeld coefficient is larger than the bare one, by the electrons' coupling to vibrations and spins.", "at_the_fermi_level_per_ev_and_atom": 0.4}, "run_times": ["r²SCAN ground state and Kubo–Greenwood sums in our DFT code (100 atoms): 70 s on 16 vCPUs (AMD EPYC)."]}